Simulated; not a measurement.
{"formula": "Ag", "space_group": "Im-3m", "property": "plasma frequency and Fermi velocity", "method": {"name": "r²SCAN", "program": "The DFT code and BoltzTraP2 26.3.1", "known_error": "In our tests on 28 metals, its plasma frequencies missed the measured ones by 13% in the median and were mostly too high, most of all in the magnets Fe and FeSn, at 1.7 and 2.6 times the measured."}, "notes": ["BoltzTraP2 interpolated the bands from 364 irreducible k-points. The sums over the Fermi surface are at 300 K, without spin–orbit coupling. The plasma frequency is Drude's, unscreened. All electrons are taken to have one mean free path λ, which isn't calculated. Correlations that make electrons heavier are left out."], "caution": "The crystal's structure or ground state is in some doubt; see the notes after the results.", "structure": {"cell": {"a": 3.265}, "sites": [["Ag", "2a", 0, 0, 0]], "relaxed_in": "r²SCAN", "starting_structure": "a calculated one from the Open Quantum Materials Database"}, "values": {"plasma_frequency_eV": 9.38, "rms_fermi_velocity_1e5_m_per_s": 14.7, "resistivity_times_mean_free_path_1e-16_ohm_m2": 8.35}, "measured": ["Measured on Ag (Fm-3m): plasma energy 9.01 eV.", "Measured on Ag (Fm-3m): plasma energy 9.17 eV (Drude fit to measured dielectric function)."], "ground_state": {"method": "r²SCAN", "program": "dft", "energy_above_hull_meV_per_atom": 30, "magnetic_order": "none"}, "notes_on_the_results": {"notes": ["On their own k-mesh, these sums have 0.27 states per eV and atom at the Fermi level.", "The remaining notes are on the crystal's structure and ground state.", "Another structure of this formula, a measured one (COD 9013045) in space group Fm-3m, lies 29 meV per atom below the crystal."]}, "run_times": {"this_property": ["r²SCAN single point with band energies, 3 runs (1 atom, 14×14×14 k-mesh): from 4 s (bands at 145 k-points) to 6 s (bands at 320 k-points) on 4 vCPUs (AMD EPYC), summing to 15 s.", "BoltzTraP2, band interpolation and Boltzmann transport, 2 runs (1 atom, 1 band): 3 s (145 irreducible k-points) and 4 s (364 irreducible k-points) on 4 vCPUs (AMD EPYC).", "Together these used 88 vCPU-seconds."]}}